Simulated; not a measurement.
{"formula": "BeCdSi2P4", "space_group": "I-4", "property": "point defect", "of": {"defect": "P vacancy"}, "method": {"name": "r²SCAN supercell at one k-point, searched from several starting structures in PBEsol, corrected for its size, and set against HSE06's band edges", "program": "VASP 6.6.1, with our DFT code for the band edges and the permittivity, and pydefect 0.10.1 for the correction", "known_error": "Seven anion vacancies' levels were 0.6 eV from measured ones on average; formation energies were 0.5 eV off for Schottky and Frenkel pairs, nearly all in halides, and a like calculation of neutral oxygen vacancies was 0.8 eV off."}, "notes": ["Charges from +3 to −1 were calculated, in a supercell of 48 atoms whose images lie 10.0 Å apart. There, at one mean-value k-point, away from Γ, VASP relaxed eleven defect structures with PBEsol, and then, with r²SCAN, the best at each charge that the defect held. A relaxation stops, often at its first step in the second functional, once it is predicted to gain under 4 meV more in the first or 8 meV in the second, and that gain is counted. One that runs out of steps may have up to 50 meV left. The size correction (after Kumagai and Oba) uses a static permittivity of 11.1 to 11.3 by axis.", "Only the nearest neighbours are listed, so longer bonds may be left out.", "The remaining notes are on the crystal's structure and ground state.", "The gap in r²SCAN is typically 20 to 30% too narrow, by our tests."], "caution": "Some of these results are doubtful; see the notes after them.", "values": {"host_band_gap_eV": 2.06, "stable_charges": [1, 0, -1], "transition_levels": [{"charges": "+1/0", "above_valence_band_eV": 0.72, "below_conduction_band_eV": 1.33}, {"charges": "0/-1", "above_valence_band_eV": 1.27, "below_conduction_band_eV": 0.78}], "formation_energy_with_fermi_level_at_valence_band_top_eV": {"+1": 1.19, "0": 1.92, "-1": 3.19}, "formation_energy_with_fermi_level_in_mid_gap_eV": 1.92, "growth_for_these_energies": {"favours_the_defect": "most", "chemical_potentials_from_elements_at_0_K_eV": {"P": -0.58}, "in_equilibrium_with": ["the phases into which the crystal would decompose, in its place", "elemental Cd", "elemental Si", "solid CdSiP₂ from the Materials Project"]}, "opposite_growth": {"chemical_potentials_from_elements_at_0_K_eV": {"P": 0.0}, "in_equilibrium_with": ["the phases into which the crystal would decompose, in its place", "elemental P"], "adds_to_formation_energy_eV": 0.58}, "unpaired_electrons": {"+1": 0, "0": 1, "-1": 0}, "capture_of_a_carrier": {"charge_before": -1, "captures": "hole", "zero_phonon_line_eV": 1.28, "relaxation_energy_eV": 0.14, "mean_phonon_energy_meV": 38, "huang_rhys_factor": 3.8, "classical_barrier_to_nonradiative_capture_eV": 2.27, "emission_peak_if_radiative_eV": 1.13, "emission_width_at_300_K_eV": 0.22}}, "structure": {"cell": {"a": 5.376, "c": 10.466}, "sites": [["Be", "2a", 0, 0, 0], ["Cd", "2c", 0, 0.5, 0.25], ["Si", "2b", 0, 0, 0.5], ["Si", "2d", 0, 0.5, 0.75], ["P", "8g", 0.2257, 0.2668, 0.8856]], "relaxed_in": "r²SCAN", "starting_structure": "a calculated one from the Open Quantum Materials Database"}, "ground_state": {"method": "r²SCAN", "program": "our DFT code", "energy_above_hull_meV_per_atom": 48, "magnetic_order": "none"}, "notes_on_the_results": {"notes": ["Aligned by the mean electrostatic potential, HSE06's valence-band top lies 0.32 eV below r²SCAN's, and its conduction-band bottom 0.10 eV above r²SCAN's, whose gap is 1.64 eV with the supercell's settings. Unless it is said below, a deep level stays put while those edges move, so its depth changes by that edge's shift.", "At a charge of +1, its nearest Be (at first 2.23 Å away) moves about 0.55 Å outwards, its 2 nearest Si (at first 2.25 to 2.28 Å away) move by under 0.05 Å on average, and its nearest Cd (at first 2.50 Å away) moves about 0.8 Å inwards. At a charge of 0, with one unpaired electron and 46% of the atoms' spin on two Si, its nearest Be (at first 2.23 Å away) moves about 0.55 Å outwards, its 2 nearest Si (at first 2.25 to 2.28 Å away) move about 0.05 Å inwards, and its nearest Cd (at first 2.50 Å away) moves about 0.85 Å inwards. At a charge of −1, one Cd atom nearby moves 1.0 Å towards the site, and then has 3 P at 2.69 to 2.87 Å and 2 Si at 2.73 to 2.90 Å.", "These energies put the crystal 48 meV per atom above its competing phases of other formulas, so it is taken as level with them, which narrows the chemical potentials' range or fixes them.", "At a charge of −1 the defect can capture a hole from the valence-band top, which frees 1.28 eV. The atoms then move, by 1.8 amu^½ Å in mass-weighted distance, and give 0.14 eV to phonons, so the emission peaks at 1.13 eV. Of that relaxation, 0.03 eV is the correction for the cell's size, mostly for the ions' polarisation beyond it. The motion and its forces are only those within the cell. By the forces that set off that motion, the phonons' mean energy is 38 meV, and so the Huang–Rhys factor is 3.8. That makes the band 0.17 eV wide at half its height in the cold, and 0.22 eV at 300 K. The two states' parabolas cross 2.3 eV up, which is the classical barrier to capture without light. Any error in HSE06's gap passes into these energies. Stiff modes rule the phonons' mean energy, so the Huang–Rhys factor is a lower bound. In our tests in GaN, this method's emission peaks were 0.15 to 0.9 eV too low."]}, "run_times": {"this_property": ["Our DFT code, r²SCAN single point (8 atoms, 75 k-points): 6 s on 4 vCPUs (Intel Xeon Platinum 8488C).", "Our DFT code, HSE06 single point with band energies (8 atoms, 75 k-points, bands at 3 k-points): 46 s on 16 vCPUs (AMD EPYC).", "Our DFT code, r²SCAN single point with band energies (8 atoms, 128 k-points, bands at 4 k-points): 6 s on 4 vCPUs (AMD EPYC).", "Our DFT code, r²SCAN DFPT Γ-point phonons, permittivity and Born charges with their ground state (8 atoms, 5×5×5 k-mesh, further k-points of its own for the field's response): 25 s on 16 vCPUs (AMD EPYC).", "pydefect, finite-size charge corrections, 12 runs: 2 to 4 s each on 4 vCPUs (AMD EPYC), summing to 32 s.", "Its runs, timed or not, include those on the perfect crystal, and any on an element, but not those behind its hull of competing phases."]}}